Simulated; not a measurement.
{"formula": "AgV4S8", "space_group": "F-43m", "property": "band gap", "method": {"name": "HSE06, without phonons or spin–orbit coupling", "program": "dft", "known_error": "In our tests HSE06 left no gap in two magnets that are measured to have one of about 1 eV or more."}, "notes": ["The calculation keeps the crystal's symmetry, so it could miss a gap that needs orbitals or charges to order, or atoms to pair.", "The remaining notes are on the crystal's structure and ground state.", "Without a U, r²SCAN can turn an insulating sulfide or selenide with moments into a metal, as r²SCAN did GaV₄S₈ in our tests, though most such metals had no gap in HSE06 either.", "r²SCAN can give a metal moments that are too large, or that the real one lacks, and can choose the wrong order."], "caution": "Some of these results are doubtful; see the notes after them.", "values": {"band_gap_eV": 0.0}, "structure": {"cell": {"a": 9.852}, "sites": [["Ag", "4a", 0, 0, 0], ["V", "16e", 0.388, 0.388, 0.388], ["S", "16e", 0.1404, 0.1404, 0.1404], ["S", "16e", 0.6246, 0.6246, 0.6246]], "relaxed_in": "r²SCAN", "starting_structure": "a calculated one from the Alexandria database"}, "ground_state": {"method": "r²SCAN", "program": "dft", "energy_above_hull_meV_per_atom": 32, "band_gap_eV": 0.0, "magnetic_order": "ferromagnetic"}, "notes_on_the_results": {"notes": ["It isn't counted as a half-metal in HSE06: the minority spin has a gap of 1.02 eV, but the Fermi level lies at or beyond its lower edge.", "HSE06's state is the lower of two that were found with the d or f orbitals filled differently, by 1 meV per atom.", "The remaining notes are on the crystal's structure and ground state.", "Another structure of this formula, one from Alexandria in space group C2/m, lies 20 meV per atom below the crystal.", "The ground state's Fermi level lies about 0.2 eV below a gap of about 0.3 eV, with 1 hole between them for every 13 atoms."]}, "run_times": {"this_property": ["HSE06 single point with band energies, 2 runs (13 atoms, 4×4×4 k-mesh, bands at 3 k-points, spin-polarised): 34 s to 2.2 min each on 16 vCPUs.", "PBEsol+U single point (13 atoms, 16 k-points, spin-polarised): 12 s on 4 vCPUs (Intel Xeon).", "PBEsol+U search for the lowest filling of the orbitals (13 atoms, 16 k-points, spin-polarised, light settings): 2.5 min on 4 vCPUs (Intel Xeon).", "PBEsol+U single point, 5 runs (13 atoms, 16 k-points, spin-polarised): 12 to 29 s each on 4 vCPUs (Intel Xeon), summing to 1.8 min.", "Together these used 62 vCPU-minutes."]}}